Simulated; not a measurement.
{"kind": "a ferroelectric domain wall's energy and its barrier to moving", "material": "PbTiO₃", "phase": "the tetragonal perovskite (P4mm), whose non-polar parent is cubic", "condition": "on its own relaxed lattice", "wall": "head-to-tail 90° wall on (101)", "method": "Plane-wave PAW DFT at 0 K, with no applied field and no zero-point energy, in our DFT code, whose builds are named with the runs below. The main method is r²SCAN+rVV10, on whose forces the structures were relaxed. The periodic cell has 65 sites and two walls, and is 37 Å long. Its first two vectors are the single domain's, and its third was free. The two domains were joined at a plane and relaxed, from 2 starts. The learned potential PET-MAD then relaxed 15 shaken or shifted copies of one wall, and DFT tried 2 of the other forms that it found. The step is a climbing elastic band of 5 images, on which one wall moves by 2.85 Å to its next like place, everywhere at once. PET-MAD relaxed 6 starting paths, and DFT 1 of them, with steps that the potential proposed. All that was done again in r²SCAN and PBEsol, each from its own relaxed crystal. The values in LDA and HSE06 are single points on the main method's structures, which tend to agree better than separate relaxations would. In one test such points' barriers in the LDA and HSE06 changed by 15 mJ/m² with the cell's length, which is more than this wall's whole barrier, so those aren't given. Our DFT code's energies are on a 4×6×1 k-mesh through Γ, where the relaxations had it shifted, at a cutoff of 540 eV (510 in HSE06). Its search for lower electronic states was on for each of those points, which were closed shells, without spin. A real wall moves far more easily, by small nuclei and with the help of heat.", "numerical_checks": "In a few early wurtzites and PbTiO₃, VASP's wall energies and barriers on the same structures lay within 3% of these. In 19 walls a search three times as wide changed no energy by over 0.1%, and lowered no barrier by over 3.4 mJ/m² (7%). In short cells of 17 wurtzites and PbTiO₃ the RPA's wall energies lay 3 to 14% over r²SCAN's, and its barriers within 9%. In AgI, CuI and CuBr its energies were 25 to 290% higher, and its barriers up to 41%. In nine fluorites its energies lay within 3%, but for the Pbca wall's, which were about 10 mJ/m² (35 to 71%) lower, and its barriers were up to 54% higher. In longer cells GaN's values moved by under 1%, and the energy and barrier of PbTiO₃'s 90° wall by 1.5 and 11%.", "series": ["Domain walls in PbTiO₃, on its own relaxed lattice, changing the wall", "The head-to-tail 90° wall on (101), in crystals of the perovskite family on their own lattices, changing the crystal"], "lab_check": "No measured barrier or binding energy was found, nor any directly measured wall energy, so those are unchecked. The check on walls' widths was missed. In the main method PbTiO₃'s 90° wall has a width 2ξ of 3.5 Å, against 10 to 15 Å imaged at room temperature (65 to 77% less), and its energy of 70 mJ/m² is 40% above an estimate from those images (both as quoted in arXiv:cond-mat/0109257). Its 180° wall on SrTiO₃'s lattice goes from −90% to +90% in 1.4 cells, against 2 to 3 (arXiv:2209.01912). BaTiO₃'s 90° wall couldn't be compared, since its unstrained tetragonal phase is unstable at 0 K. PbTiO₃'s c/a is 1.086 in the main method and 1.167 in plain r²SCAN, against 1.064 at room temperature (2 and 10% more; doi:10.1107/S2052520616005114). Fe paired with an oxygen vacancy pins walls more than Nb does, as the hardening of PZT suggests (PMC5458888).", "wall_energy_mJ_per_m2": {"r²SCAN+rVV10": 69.5, "r²SCAN": 110.2, "PBEsol": 73.4, "LDA": 74.3, "HSE06": 85.8}, "barrier_to_one_step_mJ_per_m2": {"r²SCAN+rVV10": 8.0, "r²SCAN": 52.1, "PBEsol": 13.6}, "agreement": "The methods agree on the sign of the wall's energy, and span 37% of the largest value. The methods agree on the sign of the barrier, and span 85% of the largest value.", "frame": "The wall lies in the xy plane, with the domain A above it and B below, and a step moves it upwards, so that B grows. From the non-polar parent, A's cations are shifted against its anions towards +x, and B's towards −x, and at a 90° wall both towards +z as well. A row is a line of atoms along x.", "in_r²SCAN+rVV10": {"single_domain": {"lattice_Å": {"a": 3.875, "c": 4.21}, "change_of_polarisation_as_the_wall_passes_by_Berry_phases_µC_per_cm2": 142.2}, "expansion_across_the_wall_pm": 1, "offset_of_A's_Ti_lattice_from_B's_along_x_and_y_pm": [24, 0], "width_2ξ_of_a_tanh_profile_Å": 3.5, "largest_polar_shift_along_y_in_the_wall_Å": 0.0, "rows_across_the_wall": {"columns": "element, height above the wall (Å), shift along x (Å) from the middle of its 12 or 6 oxygens", "rows": ["Pb -7.1 -0.375", "Ti -7.1 -0.255", "Pb -4.2 -0.371", "Ti -4.2 -0.243", "Pb -1.4 -0.302", "Ti -1.4 -0.177", "Pb 1.5 0.228", "Ti 1.5 0.156", "Pb 4.3 0.359", "Ti 4.3 0.246", "Pb 7.2 0.372", "Ti 7.2 0.256"]}, "bonds_and_charges": {"about": "An ion's neighbours are the counter-ions within 1.27 times the mean of its three shortest bonds.", "in_a_domain": {"Pb": {"ions_by_number_of_neighbours": {"8": 1}, "shortest_mean_longest_bond_Å": [2.502, 2.644, 2.787], "least_and_most_Bader_charge": [1.43, 1.43]}, "Ti": {"ions_by_number_of_neighbours": {"5": 1}, "shortest_mean_longest_bond_Å": [1.764, 1.929, 1.971], "least_and_most_Bader_charge": [2.3, 2.3]}, "O": {"least_and_most_Bader_charge": [-1.27, -1.19]}}, "within_2.9_Å_of_the_wall": {"O": {"least_and_most_Bader_charge": [-1.27, -1.2]}, "Pb": {"ions_by_number_of_neighbours": {"9": 1, "10": 1}, "shortest_mean_longest_bond_Å": [2.465, 2.741, 3.175], "least_and_most_Bader_charge": [1.43, 1.43]}, "Ti": {"ions_by_number_of_neighbours": {"6": 2}, "shortest_mean_longest_bond_Å": [1.778, 2.006, 2.387], "least_and_most_Bader_charge": [2.31, 2.31]}}, "the_same_at_the_top_of_the_step": {"Pb": {"ions_by_number_of_neighbours": {"8": 1, "12": 1}, "shortest_mean_longest_bond_Å": [2.45, 2.755, 3.215], "least_and_most_Bader_charge": [1.42, 1.44]}, "Ti": {"ions_by_number_of_neighbours": {"5": 1, "6": 1}, "shortest_mean_longest_bond_Å": [1.786, 1.967, 2.195], "least_and_most_Bader_charge": [2.3, 2.32]}, "O": {"least_and_most_Bader_charge": [-1.27, -1.21]}}}, "step": {"wall's_area_in_the_cell_Å2": 22.2, "images'_energies_meV": [0, 3, 11, 11, 11, 3, 0], "share_of_the_step's_dipole_by_formal_charges": [0.0, 0.14, 0.48, 0.49, 0.52, 0.87, 1.0], "furthest_move": "Pb, by 0.44 Å"}}, "in_r²SCAN": {"lattice_Å": {"a": 3.842, "c": 4.484}, "change_of_polarisation_as_the_wall_passes_by_Berry_phases_µC_per_cm2": 177.0, "width_2ξ_Å": 2.2}, "in_PBEsol": {"lattice_Å": {"a": 3.857, "c": 4.276}, "change_of_polarisation_as_the_wall_passes_by_Berry_phases_µC_per_cm2": 151.7, "width_2ξ_Å": 3.1}, "band_edges": {"about": "On the k-mesh, with the potentials lined up in the middles of the domains. The twins' steps in the potential leave a field in each domain, which moves the edges too.", "r²SCAN+rVV10": {"gap_of_a_single_domain_eV": 2.041, "gap_of_the_cell_with_walls_eV": 2.075, "shifts_of_its_valence_and_conduction_edges_eV": [-0.01, 0.03], "rise_of_an_electron's_potential_energy_from_B_to_A_eV": -0.14}, "HSE06": {"gap_of_a_single_domain_eV": 2.921, "gap_of_the_cell_with_walls_eV": 2.957, "shifts_of_its_valence_and_conduction_edges_eV": [-0.01, 0.03], "rise_of_an_electron's_potential_energy_from_B_to_A_eV": -0.12}}, "structure_in_r²SCAN+rVV10": {"about": "The atoms within 5.5 Å of the plane where the domains were joined, in Å.", "cell": [[5.722, 0.0, 0.0], [0.0, 3.875, 0.0], [3.113, 0.0, 37.09]], "atoms": ["O 1.976 1.938 -5.288", "O -0.901 1.938 -5.281", "Pb 0.048 0.000 -3.487", "Ti -2.688 1.938 -3.598", "O -2.445 0.000 -3.863", "O -1.126 1.938 -2.433", "O 1.717 1.938 -2.417", "Pb -2.962 0.000 -0.658", "Ti 0.015 1.938 -0.743", "O 0.192 0.000 -1.023", "O 1.525 1.938 0.392", "O -1.347 1.938 0.449", "Pb 0.355 0.000 2.206", "Ti 3.116 1.938 2.075", "O 2.925 0.000 1.816", "O -1.285 1.938 3.265", "O 1.576 1.938 3.251", "Pb 3.487 0.000 5.051", "Ti 0.510 1.938 4.938", "O 0.260 0.000 4.669"]}, "run_times": ["r²SCAN+rVV10 relaxation of the unit cell in our DFT code, with starts or steps proposed by the learned potential PET-MAD, and its Berry phases (5 atoms): 31 s on 8 vCPUs (AMD EPYC).", "r²SCAN+rVV10 relaxations and elastic bands of a clean wall in our DFT code, with starts or steps proposed by the learned potential PET-MAD (65 atoms): 1,743 s on 8 vCPUs (AMD EPYC).", "r²SCAN+rVV10 single points in our DFT code, with a search for lower electronic states (65 atoms): 338 s on 8 vCPUs (AMD EPYC).", "LDA single points in our DFT code, with a search for lower electronic states (65 atoms): 97 s on 8 vCPUs (AMD EPYC).", "HSE06 single points in our DFT code, with a search for lower electronic states (65 atoms): 55 s on one H200.", "r²SCAN relaxation of the unit cell in our DFT code, with starts or steps proposed by the learned potential PET-MAD, and its Berry phases (5 atoms): 49 s on 8 vCPUs (AMD EPYC).", "r²SCAN relaxations and elastic bands of a clean wall in our DFT code, with starts or steps proposed by the learned potential PET-MAD (65 atoms): 1,369 s on 8 vCPUs (AMD EPYC).", "r²SCAN single points in our DFT code, with a search for lower electronic states (65 atoms): 322 s on 8 vCPUs (AMD EPYC).", "PBEsol relaxation of the unit cell in our DFT code, with starts or steps proposed by the learned potential PET-MAD, and its Berry phases (5 atoms): 38 s on 8 vCPUs (AMD EPYC).", "PBEsol relaxations and elastic bands of a clean wall in our DFT code, with starts or steps proposed by the learned potential PET-MAD (65 atoms): 1,079 s on 8 vCPUs (AMD EPYC).", "PBEsol single points in our DFT code, with a search for lower electronic states (65 atoms): 103 s on 8 vCPUs (AMD EPYC)."]}